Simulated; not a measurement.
{"formula": "Sc4PtAu3", "space_group": "Pmm2", "property": "Mössbauer parameters", "of": {"nucleus": "197Au"}, "method": {"name": "r²SCAN", "program": "dft", "known_error": "Those of linear gold(I) were 11 to 38% too small, and those of square-planar gold(III) up to 1.9 mm/s off, most of all where the measured one is near zero."}, "notes": ["Spin–orbit coupling is left out, which can move the gradients at and beside Pt and Au. In our tests it moved some heavy elements' by next to nothing, and Bi's in Bi₂Se₃ by over half.", "The line was fitted to shifts from −1.47 to +2.45 mm/s, so one outside that range may be further off."], "caution": "The crystal's structure or ground state is in some doubt; see the notes after the results.", "structure": {"cell": {"a": 3.4, "b": 4.468, "c": 10.328}, "sites": [["Sc", "1a", 0, 0, 0], ["Sc", "1b", 0, 0.5, 0.2931], ["Sc", "1c", 0.5, 0, 0.5177], ["Sc", "1d", 0.5, 0.5, 0.7897], ["Pt", "1a", 0, 0, 0.7393], ["Au", "1b", 0, 0.5, 0.5617], ["Au", "1c", 0.5, 0, 0.2404], ["Au", "1d", 0.5, 0.5, 0.0618]], "relaxed_in": "r²SCAN", "starting_structure": "a guess, made by putting other elements into another crystal's structure, and relaxing or resizing it with learned potentials"}, "values": {"sites": {"Au1": {"isomer_shift_mm_per_s": null, "quadrupole_splitting_mm_per_s": 2.45, "Vzz_1e21_V_per_m2": 21.4, "asymmetry": 0.71, "Vzz_axis": "along a"}, "Au2": {"isomer_shift_mm_per_s": null, "quadrupole_splitting_mm_per_s": 2.64, "Vzz_1e21_V_per_m2": 24.7, "asymmetry": 0.23, "Vzz_axis": "along a"}, "Au3": {"isomer_shift_mm_per_s": null, "quadrupole_splitting_mm_per_s": 2.55, "Vzz_1e21_V_per_m2": 23.9, "asymmetry": 0.2, "Vzz_axis": "along a"}}}, "ground_state": {"method": "r²SCAN", "program": "dft", "energy_above_hull_meV_per_atom": 4, "magnetic_order": "none"}, "notes_on_the_results": {"notes": ["The parameters are for atoms at rest. Velocities are for the γ ray of 77.3 keV. The splitting has the sign of eQVzz, for the ground level's tabulated quadrupole moment Q of +547 mb (Stone, IAEA, INDC(NDS)-0833, 2021). A site's number counts its element's sites in the structure's order.", "At Au1 the isomer shift comes out as +6.74 mm/s.", "At Au2 the isomer shift comes out as +6.29 mm/s.", "At Au3 the isomer shift comes out as +6.44 mm/s.", "By Löwdin's projections in the DFT code, Au1's d orbitals hold 9.57 electrons, and dxy + dx²−y² − (dxz + dyz)/2 − dz² is −0.03, with z along the axis of Vzz; Au2's d orbitals hold 9.59 electrons, and dxy + dx²−y² − (dxz + dyz)/2 − dz² is −0.03, with z along the axis of Vzz; Au3's d orbitals hold 9.59 electrons, and dxy + dx²−y² − (dxz + dyz)/2 − dz² is −0.04, with z along the axis of Vzz. These counts move charge from anions to cations, so they compare only between sites with like neighbours, and to about 0.03 electron. A positive imbalance makes Vzz more positive, but uneven p orbitals, which aren't counted, often outweigh it.", "The isomer shift is against a source in Pt, from the density at the nucleus by a straight line that is fitted to the measured shifts of 12 sites. It misses those by nearly a fifth of their range, so the shift isn't given as a value.", "The remaining notes are on the crystal's structure and ground state.", "Learned potentials relaxed some other structures of this formula and put them higher, and DFT didn't calculate them, so one may still be lower."]}, "run_times": {"this_property": ["r²SCAN single point with electric field gradients (8 atoms, 2,520 k-points): 5.6 min on 4 vCPUs (Intel Xeon).", "r²SCAN single point with electric field gradients on a coarser k-mesh as a check (8 atoms, 1,200 k-points): 2.1 min on 4 vCPUs (Intel Xeon).", "r²SCAN single point (8 atoms, 576 k-points): 55 s on 4 vCPUs (AMD EPYC).", "Together these used 34 vCPU-minutes."]}}